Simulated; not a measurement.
{"formula": "Sr4GeAs4", "space_group": "P4_2/nmc", "property": "relaxed structure and formation energy", "method": {"name": "r²SCAN+rVV10", "program": "dft"}, "notes": ["A learned potential took the relaxation's first steps, and DFT finished it. No distortion of lower symmetry was looked for, except any that an order of spins or orbitals brings, so the crystal may be unstable against one.", "The hull is built from a list of measured and predicted phases of these elements, in the same method. Most of those were relaxed by a learned potential and then loosely by DFT, which in a few left the potential's cell as it was."], "caution": "Some of these results are doubtful; see the notes after them.", "structure": {"origin_choice": 2, "cell": {"a": 8.935, "c": 6.543}, "sites": [["Sr", "8g", 0.25, 0.017, 0.5634], ["Ge", "2a", 0.75, 0.25, 0.75], ["As", "8g", 0.25, 0.5196, 0.043]], "relaxed_in": "r²SCAN+rVV10", "before_relaxation": {"source": "a calculated one from the Alexandria database", "space_group": "P4_2/nmc", "origin_choice": 2, "cell": {"a": 9.023, "c": 6.629}, "sites": [["Sr", "8g", 0.25, 0.0165, 0.5638], ["Ge", "2a", 0.75, 0.25, 0.75], ["As", "8g", 0.25, 0.519, 0.0417]]}}, "values": {"formation_energy_eV_per_atom": -1.165, "energy_above_hull_meV_per_atom": 30, "cohesive_energy_eV_per_atom": 3.84, "band_gap_eV": 0.33, "gap_is_direct": true, "least_direct_gap_eV": 0.33, "density_g_per_cm3": 4.59, "volume_Å3_per_atom": 29.02, "magnetic_order": "none", "dimensions_of_bonding": 3, "is_polar": false, "nearest_neighbours_Å": {"Ge–As": 2.46, "Sr–Ge": 3.15}, "neighbours": {"Sr": "1 Ge at 3.15 Å and 6 As at 3.15 to 3.42 Å [SrAs₆ octahedron, angles 73 to 98°]", "Ge": "4 As at 2.46 Å and 4 Sr at 3.15 Å [GeAs₄ tetrahedron]", "As": "1 Ge at 2.46 Å and 6 Sr at 3.15 to 3.42 Å"}, "lowest_mixture_of_other_formulas": [{"formula": "Sr5As4", "space_group": "Cmce", "share_of_atoms": 0.5, "formation_energy_eV_per_atom": -1.361, "structure_is_by_analogy": true}, {"formula": "Sr3Ge2As4", "space_group": "P2_1/c", "share_of_atoms": 0.5, "formation_energy_eV_per_atom": -0.968, "structure_is_from": "the Materials Project"}], "energy_above_that_mixture_meV_per_atom": -1}, "notes_on_the_results": {"notes": ["With a gap as narrow as this crystal's, r²SCAN+rVV10 can put the wrong valley lowest, as it does in Ge.", "Through its 6 As, Sr shares a face with 1 Ge, edges with 12 Sr, and corners with 6 Sr (Sr–As–Sr 167 to 169°) and 3 Ge. Through its 4 As, Ge shares faces with 4 Sr, and corners with 12 Sr.", "The formation energy is relative to fcc Sr (ferromagnetic in r²SCAN+rVV10, unlike the real metal; the moments lower that metal by about 8 meV per Sr atom), diamond Ge and grey As.", "The crystal lies 30 meV per atom above another structure of this formula, one from the Materials Project in space group P-43n. That structure has a formation energy of −1.195 eV per atom and 29.0 Å³ per atom, and is listed with 72 atoms in its primitive cell. On its own mesh of k-points, that structure's gap is 1.1 eV in r²SCAN+rVV10. The Materials Project or the COD lists a sample in that space group.", "No moments survive from a start with parallel spins.", "The band gap is direct, at Γ.", "In r²SCAN+rVV10, a gap as narrow as this crystal's is often half the real one, or less."], "on_the_method": {"known_error": "On compounds with a large volume per atom in our tests, it missed measured formation enthalpies by 0.06 eV per atom and volumes by 1.7% on average. Its competing phases and elements may have used any of our builds. Put on one zero, their energies agreed within 0.13 meV per atom in nine of ten, but about one magnetic run in fifty ended in another state."}}, "run_times": {"relaxation_and_ground_state": ["The learned potential PET-MAD, first guess at the structure, which DFT may not use (18 atoms): 19 s on 4 vCPUs (AMD EPYC).", "r²SCAN+rVV10 single point, 4 runs (18 atoms): from 11 s (24 k-points, light settings) to 22 s (16 k-points, spin-polarised) on 4 vCPUs (AMD EPYC), summing to 70 s.", "r²SCAN+rVV10 relaxation (18 atoms, 54 k-points, 5 steps): 13 s on 16 vCPUs (AMD EPYC).", "r²SCAN+rVV10 single point with band energies (18 atoms, 54 k-points, bands at 54 k-points): 14 s on 16 vCPUs (AMD EPYC).", "r²SCAN+rVV10 single point with band energies (18 atoms, 54 k-points, bands at 3 k-points): 20 s on 4 vCPUs (AMD EPYC).", "Together these used 14 vCPU-minutes."]}}